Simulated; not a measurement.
{"property": "XPS core-level shifts at a defect", "host": "SiGe, ordered as zinc blende (the real alloy is random)", "formula": "SiGe", "space_group": "F-43m", "defect": "B on a site of Si next to Sb on a site of Si", "symbol": "B_Si–Sb_Si(0)", "charge": 0, "series": ["Core-level shifts of B in SiGe, ordered as zinc blende (the real alloy is random)", "Core-level shifts of Sb in SiGe, ordered as zinc blende (the real alloy is random)", "Core-level shifts of the host's atoms around a guest on a site of Si next to Sb on a site of Si in SiGe, ordered as zinc blende (the real alloy is random)"], "method": "Every value is calculated by DFT, and not measured, in the plane-wave PAW program VASP 6.6.1. The cell has 216 sites, on a lattice from r²SCAN in our DFT code, with one mean-value k-point, a cutoff of 410 eV, a finer grid for the density than usual and the PAW files B_GW, Ge_GW, Sb_d_GW and Si_GW. The Ge that gets a hole has Ge_d_GW instead, whose d shell is in the valence, both with the hole and without, but not in the relaxation or the table of atoms. The start is the lowest state of this charge in an earlier search of many sites, shapes and spins, in r²SCAN and HSE06. Its relaxation is in the meta-GGA r²SCAN, as a closed shell. That state's bonds, charges and core levels are used to choose at most three atoms, within 5.5 Å of the defect. On that structure, r²SCAN, the screened hybrid HSE06 and the GGA PBEsol give each one's binding energy as the difference of two total energies (ΔSCF), without and with a whole core hole. Its electron leaves the cell, the valence electrons relax, and the atoms and the other core electrons are held. The hole has no spin, and there is no spin–orbit coupling. Such an energy holds a constant of the PAW file, so only its shift is given, from a reference in the same supercell. Our own code aligns each cell with the perfect one by its far atoms' core levels, and takes out the potential of a charged defect's images, as Kumagai and Oba's point charges (Phys. Rev. B 89, 195205) in the crystal's calculated static permittivity. Bader charges are from critic2, with the smooth valence density summed in the whole density's basins, so they can differ from all-electron ones. The warm-ups start from neutral atoms' density, which in a charged cell draws a harmless warning from VASP's mixer (BRMIX).", "definitions": "A positive shift is to a higher binding energy. It's that between two peaks of one sample, with one Fermi level, in the limit of few defects. A defect that moves the Fermi level also moves all the peaks together, which isn't counted. A charged defect's own potential is counted, with no screening by free carriers or by a nearby defect of the other sign. The initial-state part is from the Kohn–Sham core level in the ground state, and the screening part is the rest, which is negative where the electrons screen the hole better than at the reference. The final state is the one that an SCF with a closed shell reached, and there are no satellites, widths or intensities. Few atoms lie beside a dilute defect, so a shift doesn't show that its peak could be seen. A small v is a vacancy.", "lab_check": "This method missed its lab check, whose mark was a mean miss of 25%. On 36 shifts of a host's atom with one or two known bonds changed, r²SCAN's mean miss was 0.63 eV, or 56% of the measured shifts' mean size (59% in HSE06 and 52% in PBEsol). Of the 34 that were measured at 0.3 eV or more, it gave 33 the right sign and 1 almost no shift, but it gave the smaller shift of Si–H in silicon the wrong sign. All are lines of O, C, Si, Ge or As, so no metal's line was checked, and none was measured at a lone defect in a bulk crystal. They are of the same bond at a surface, at an interface or in a film, where its strain, screening and charge differ. Our shift was too large in 13 of the 14 where our defect was charged (mostly O–H), and too small in 15 of the 22 where it was neutral. On 6 shifts between two forms of a guest, mostly in heavily doped or implanted samples, r²SCAN's mean miss was 2.55 eV (89%), with every sign right. Most of that miss is from two shifts in SiO₂ between forms of opposite charge, which it made about 2.5 times too large.", "known_error": "In our tests in r²SCAN, a cell about twice as large moved 35 shifts at 16 charged defects by a mean 0.02 eV (1.5% of their mean size) and at most 0.08, and 12 shifts at 6 neutral ones by a mean 0.04 eV (6%) and at most 0.15, at a deep defect in silicon. A cutoff of 600 eV with harder PAW files for the light elements moved 20 shifts by a mean 0.01 eV (0.7%). Like atoms' core levels in the perfect cells differ by up to 0.04 eV, and mostly by under 0.01, so a shift of under 0.1 eV means little. Searching 61 defects again, with three times the random moves, found a lower state at 7 of their 183 stable charges (4%).", "notes": ["With one k-point, atoms that should be alike beside a deep defect in silicon can differ in their places and shifts, and the most shifted of them is the one given. This host's narrow gap probably gives it the same error.", "In our test on one pair of gas molecules, the frozen core of this PAW file for B made the B 1s shift 7% larger than all-electron ΔSCF's in PySCF."], "lines": [{"line": "B 1s", "atom": "B1", "which": "the defect's own B", "neighbours_in_r²SCAN": "4 Ge at 2.12 to 2.14 Å", "against": "the line of B_Ge(-1) in the same crystal", "shift_eV": {"r²SCAN": 0.69, "HSE06": 0.7, "PBEsol": 0.66}, "agreement_between_methods": "The three methods agree on the sign. They span 0.04 eV, or 6% of their mean size.", "parts_in_r²SCAN_eV": {"initial_state": 0.9, "screening": -0.21}, "alignment_and_images_included_in_r²SCAN_eV": 0.21, "reference_sites_in_r²SCAN": [{"neighbours": "4 Si at 2.08 to 2.09 Å"}], "shift_in_r²SCAN_in_a_cell_of_512_sites_eV": 0.67}, {"line": "Sb 3d", "atom": "Sb2", "which": "the defect's own Sb", "neighbours_in_r²SCAN": "4 Ge at 2.61 to 2.64 Å", "against": "the line of Sb_Si(+1) in the same crystal", "shift_eV": {"r²SCAN": -0.32, "HSE06": -0.33, "PBEsol": -0.3}, "agreement_between_methods": "The three methods agree on the sign. They span 0.03 eV, or 9% of their mean size.", "parts_in_r²SCAN_eV": {"initial_state": -0.32, "screening": 0.0}, "alignment_and_images_included_in_r²SCAN_eV": -0.22, "reference_sites_in_r²SCAN": [{"neighbours": "4 Ge at 2.61 Å"}], "shift_in_r²SCAN_in_a_cell_of_512_sites_eV": -0.32}, {"line": "Ge 2p", "atom": "Ge3", "which": "the Ge whose bonds the defect changes most, or one of several such, which is on or near a site of its own, 2.1 Å from the nearest part of the defect", "neighbours_in_r²SCAN": "1 B at 2.12 Å, 2 Si at 2.42 Å and 1 Sb at 2.64 Å", "against": "the line of Ge in the perfect crystal", "shift_eV": {"r²SCAN": 0.16, "HSE06": 0.18, "PBEsol": 0.15}, "agreement_between_methods": "The three methods agree on the sign. They span 0.03 eV, or 18% of their mean size.", "parts_in_r²SCAN_eV": {"initial_state": 0.15, "screening": 0.01}, "alignment_and_images_included_in_r²SCAN_eV": -0.01, "reference_sites_in_r²SCAN": [{"neighbours": "4 Si at 2.40 Å", "Bader_charge_e": -0.35}], "shift_in_r²SCAN_in_a_cell_of_512_sites_eV": 0.16}], "structure_in_r²SCAN": {"shape": "One B lies on a 4-fold site of Si, with 4 Ge at 2.12 to 2.14 Å. One Sb lies on a 4-fold site of Si, with 4 Ge at 2.61 to 2.64 Å. Those two atoms are 3.91 Å apart.", "largest_force_eV_per_Å": 0.02, "triplet_above_the_closed_shell_at_this_structure_and_k_point_eV": 1.08, "nearest_and_most_shifted_atoms": {"columns": "atom, x, y and z (Å from the defect's middle), and initial-state shift (eV; B 1s, Ge 2p, Sb 3d and Si 2p) from its own site in the perfect crystal, or for one of the defect's own atoms from its reference. The initial-state shifts of Ge are rough here, with the d shell frozen, which has moved them by up to 0.6 eV, or more than their size", "rows": ["B1 -1.384 1.384 -0.017 +0.90", "Sb2 1.384 -1.384 0.017 -0.32", "Ge3 -0.233 0.234 1.345 +0.24", "Ge4 -2.600 0.114 -1.240 -0.07", "Ge5 -0.113 2.600 -1.240 -0.07", "Ge6 -2.611 2.611 1.239 -0.12", "Ge7 2.914 0.076 -1.514 +0.29", "Ge8 -0.076 -2.914 -1.514 +0.29", "Ge9 2.917 -2.916 1.493 +0.36", "Si10 -4.083 4.083 0.003 -0.12", "Si11 -4.074 1.336 -2.733 -0.10", "Si12 -1.336 4.074 -2.733 -0.10", "Si13 -4.078 1.366 2.718 -0.10", "Si14 -1.365 4.078 2.718 -0.10", "Si15 -4.079 -1.372 -0.022 -0.08", "Si16 1.372 4.080 -0.022 -0.08", "Si17 4.228 -4.228 -0.022 +0.12"]}, "references": {"B_Ge(-1)": "One B lies on a 4-fold site of Ge, with 4 Si at 2.08 to 2.09 Å.", "Sb_Si(+1)": "One Sb lies on a 4-fold site of Si, with 4 Ge at 2.61 Å."}, "primitive_cell_Å": ["2.7734 -2.7734 0.0000", "-2.7734 0.0000 -2.7734", "2.7734 2.7734 0.0000"], "supercell_matrix": [[3, 6, 3], [3, 0, 3], [3, 0, -3]], "nearest_image_Å": 16.6}, "run_times": ["r²SCAN relaxation in VASP, with core levels and a triplet's single point, 3 runs (216 atoms): 931 to 1,600 s each on 16 vCPUs (AMD EPYC).", "r²SCAN relaxation of the perfect cell in VASP, with core levels (216 atoms): 697 s on 16 vCPUs (AMD EPYC).", "r²SCAN single point in VASP, and its Bader charges in critic2, 4 runs (216 atoms): 841 to 1,352 s each on 16 vCPUs (AMD EPYC).", "r²SCAN single points without a core hole and with each, in VASP, from a semilocal warm-up, 5 runs (216 atoms): 895 to 1,646 s each on 16 vCPUs (AMD EPYC, Intel Xeon).", "HSE06 single point without a core hole, in VASP, from a semilocal warm-up, 6 runs (216 atoms): 1,631 to 2,414 s each on 16 vCPUs (AMD EPYC, Intel Xeon).", "HSE06 single point with a core hole, in VASP, from a semilocal warm-up, 6 runs (216 atoms): 1,347 to 3,218 s each on 16 vCPUs (AMD EPYC, Intel Xeon).", "PBEsol single points without a core hole and with each, in VASP, from a semilocal warm-up, 5 runs (216 atoms): 280 to 765 s each on 16 vCPUs (AMD EPYC, Intel Xeon).", "PBEsol single point without a core hole, in VASP, from a semilocal warm-up (216 atoms): 227 s on 16 vCPUs (Intel Xeon).", "r²SCAN relaxation in VASP, with core levels and a triplet's single point, 3 runs (512 atoms): 4,071 to 5,633 s each on 32 vCPUs (AMD EPYC).", "r²SCAN relaxation of the perfect cell in VASP, with core levels (512 atoms): 1,633 s on 32 vCPUs (Intel Xeon).", "r²SCAN single points without a core hole and with each, in VASP, from a semilocal warm-up, 5 runs (512 atoms): 3,145 to 4,949 s each on 32 vCPUs (AMD EPYC, Intel Xeon)."]}